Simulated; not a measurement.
{"formula": "SiC", "space_group": "P6_3mc", "property": "a dopant's or impurity's charge states, levels and formation energy", "of": {"defect": "Br on C's site", "site": ["C", "2b", "1/3", "2/3", 0.4381]}, "series": ["Guests on C's site in SiC (P6_3mc)", "Br on C's site in different crystals"], "results": {"r²SCAN": {"method": {"name": "r²SCAN supercell at one k-point, searched from several starting structures in PBEsol, corrected for its size, and set against HSE06's band edges, with the energies of the states that are stable or nearly so from a larger supercell of 184 atoms", "program": "VASP 6.6.1 for the supercells and the alignment of the band edges, and our DFT code for the host's permittivities, gap in HSE06 and competing phases, with our own scripts for the search, the relaxations and the size correction", "known_error": "As it's run here, against 16 measured levels of s and p elements on a site (12 in Si or Ge), this method was 0.09 eV off on average, or 7% of the gap (34% at worst), where guessing mid-gap is 31% off. That passed our mark. It gave no value for 2 more. The tests of the method as it's run here weren't blind: the calculation, and our rules for which values count, were refined after results on those cases had been seen, though nothing was fitted to them. Formation energies were checked only for 8 interstitial 3d metals in Si, and were 0.43 eV (16%) from measured ones on average, and mostly too low.", "formation_energies": "They are VASP's, all lowered by 0.07 eV, which is our DFT code's difference from it on single points at a charge of +3, each with its own elements. That is because VASP's PAW files here are lighter."}, "values": {"host_band_gap_in_HSE06_eV": 3.14, "stable_charges": null, "transition_levels": [{"charges": "+3/+2", "above_valence_band_eV": null, "below_conduction_band_eV": null}], "formation_energy_with_fermi_level_at_valence_band_top_eV": {"+3": 2.27, "+2": null}, "formation_energy_with_fermi_level_in_mid_gap_eV": 6.97, "growth_for_these_energies": {"favours_the_defect": "most", "chemical_potentials_from_elements_at_0_K_eV": {"Br": -1.15, "C": -0.59}, "in_equilibrium_with": ["elemental Si", "solid SiBr₄ from the Materials Project"]}, "unpaired_electrons": {"+3": 0, "+2": 1}}, "bader_charges": {"method": "Bader's partition of r²SCAN's density in our DFT code, on VASP's structures and spins, in units of e. They are usually much smaller than formal charges.", "by_the_cell's_charge": {"+3": {"guest": -0.9, "atom_that_it_replaces": -2.89, "nearest_neighbours": [{"element": "Si", "count": 4, "mean_charge": 2.86, "in_the_perfect_crystal": 2.89}]}, "0": {"guest": -0.82, "atom_that_it_replaces": -2.89, "nearest_neighbours": [{"element": "Si", "count": 4, "mean_charge": 2.61, "in_the_perfect_crystal": 2.89}]}, "−1": {"guest": -0.82, "atom_that_it_replaces": -2.89, "nearest_neighbours": [{"element": "Si", "count": 4, "mean_charge": 2.49, "in_the_perfect_crystal": 2.89}]}}}, "second_code": {"method": "Our DFT code repeated the stable states in r²SCAN as single points on VASP's structures and spins, with its own PAW files and its own energies of the elements. It then searched each for a lower electronic state, with the spin free and the atoms held. The structures, the band edges, any change in a larger supercell and any hydrogen-like estimate are taken from the first calculation, so those aren't checked. For a localised carrier only the closed shell at its structure was repeated, since its energy is taken from that.", "formation_energy_from_the_elements_in_mid_gap": {"VASP_eV": 6.49, "dft_eV": 6.42, "difference_as_percent": -1.1}, "search_by_charge": {"+3": "It found no state more than 0.05 eV lower.", "0": "It found no state more than 0.05 eV lower.", "−1": "It found no state more than 0.05 eV lower."}}}, "HSE06": {"method": {"name": "HSE06 supercell at one k-point, with the atoms relaxed from where r²SCAN left them after a search in PBEsol, and also from where the other hybrid did, and corrected for its size, with r²SCAN's changes of energy in a larger supercell of 184 atoms", "program": "Our DFT code, after the semilocal runs in VASP 6.6.1, with our own scripts for the search, the relaxations and the size correction", "known_error": "As it's run here, against 18 measured levels of s and p elements on a site (13 in Si or Ge), this method was 0.08 eV off on average, or 9% of the gap (36% at worst), and mostly too high, where guessing mid-gap is 32% off. That passed our mark. The tests of the method as it's run here weren't blind: the calculation, and our rules for which values count, were refined after results on those cases had been seen, though nothing was fitted to them."}, "values": {"host_band_gap_eV": 3.14, "stable_charges": null, "transition_levels": [{"charges": "+3/+2", "above_valence_band_eV": 1.79, "below_conduction_band_eV": 1.35}, {"charges": "+2/0", "above_valence_band_eV": null, "below_conduction_band_eV": null}, {"charges": "0/-1", "above_valence_band_eV": 2.75, "below_conduction_band_eV": 0.38}], "capture_of_a_carrier": {"charge_before": 2, "captures": "hole", "zero_phonon_line_eV": 1.79, "relaxation_energy_eV": 0.56, "mean_phonon_energy_meV": 73, "huang_rhys_factor": 7.7, "classical_barrier_to_nonradiative_capture_eV": 0.67, "emission_peak_if_radiative_eV": 1.23, "emission_width_at_300_K_eV": 0.51}}}, "DD-RSH-CAM": {"method": {"name": "DD-RSH-CAM supercell at one k-point, with the atoms relaxed from where r²SCAN left them after a search in PBEsol, and also from where the other hybrid did, and corrected for its size, with r²SCAN's changes of energy in a larger supercell of 184 atoms", "program": "Our DFT code, after the semilocal runs in VASP 6.6.1, with our own scripts for the search, the relaxations and the size correction", "known_error": "As it's run here, against 16 measured levels of s and p elements on a site (13 in Si or Ge), this method was 0.10 eV off on average, or 10% of the gap (42% at worst), and mostly too high, where guessing mid-gap is 31% off. That passed our mark. It gave no value for 2 more. The tests of the method as it's run here weren't blind: the calculation, and our rules for which values count, were refined after results on those cases had been seen, though nothing was fitted to them."}, "values": {"host_band_gap_eV": 3.34, "stable_charges": null, "transition_levels": [{"charges": "+3/+2", "above_valence_band_eV": 1.9, "below_conduction_band_eV": 1.44}, {"charges": "+2/0", "above_valence_band_eV": null, "below_conduction_band_eV": null}, {"charges": "0/-1", "above_valence_band_eV": 2.9, "below_conduction_band_eV": 0.43}], "capture_of_a_carrier": {"charge_before": 2, "captures": "hole", "zero_phonon_line_eV": 1.9, "relaxation_energy_eV": 0.53, "mean_phonon_energy_meV": 73, "huang_rhys_factor": 7.2, "classical_barrier_to_nonradiative_capture_eV": 0.89, "emission_peak_if_radiative_eV": 1.37, "emission_width_at_300_K_eV": 0.49}}}}, "agreement": "This defect has no settled list of stable charges in r²SCAN, HSE06 or DD-RSH-CAM, so the functionals aren't compared on those, or on whether it has donor or acceptor levels. Of the levels that can be compared, (0/−1) differs most: HSE06 and DD-RSH-CAM put it 88% and 87% of the way up their gaps, and differ by 1% of the gap. Levels that aren't settled in r²SCAN, HSE06 and DD-RSH-CAM are left out of this comparison, and may differ more. These results aren't independent: the hybrids start from r²SCAN's structures and spins, or from each other's, and try no other charge, and r²SCAN takes HSE06's band edges.", "formation_energy_from_the_elements_in_mid_gap": {"about": "The guest comes from its element at 0 K, and any atom that it replaces returns to its own, so no compound limits their chemical potentials. The Fermi level is in the middle of HSE06's gap, and each method has its own lowest charge there. The elements have r²SCAN's structures and magnetic orders in each method, but for weak moments and moves worth under 0.05 eV, and any change that r²SCAN found in a larger supercell is added in each. Unless it's noted otherwise, the r²SCAN and rev-vdW-DF2 values are VASP's, shifted by our DFT code's difference from it on single points in r²SCAN. The HSE06 value comes from the same code and supercells as its levels, with no dispersion forces. The rev-vdW-DF2 value comes from single points in VASP on r²SCAN's structures and spins, at each charge within 0.5 eV of the lowest in r²SCAN. HSE06's and rev-vdW-DF2's formation energies haven't been checked against measurements.", "r²SCAN": {"program": "VASP, shifted towards our DFT code", "charge": 3, "energy_eV": 6.42}, "HSE06": {"no_value": "It isn't settled in this method."}, "rev-vdW-DF2": {"program": "VASP, shifted towards our DFT code", "charge": 3, "energy_eV": 6.45}, "agreement": {"on_the_sign": "they agree", "spread_eV": 0.03, "spread_as_percent_of_the_mean_size": 0}}, "explaining_quantities": {"about": "These are for the first supercell, and the charges that came out stable, except those whose energy is only an estimate. Each functional relaxes from the last one's structure, and stops once it's predicted to gain under 8 meV more (16 in r²SCAN, after its first step), so distances may be a few hundredths of an Å off its own minimum, or still the last one's. One k-point can split bonds that should be equal, by as much as 6% for a soft centre in a narrow gap, and so a splitting of that size doesn't show a real distortion. A guest's move off its site may be false too. Orbitals are Kohn–Sham ones at the supercell's one k-point, which misses the band edges, and count from that functional's own valence-band top with no correction for the cell's charge, so they aren't transition levels. The nearest atoms needn't all be bonded.", "host_band_edges_on_r²SCAN's_structure_with_the_mean_potentials_aligned": {"r²SCAN": {"valence_band_top_eV": 0.0, "conduction_band_bottom_eV": 2.61}, "HSE06": {"valence_band_top_eV": -0.48, "conduction_band_bottom_eV": 2.66}}, "host_static_permittivity_in_r²SCAN_principal_values": [9.8, 9.8, 10.4], "r²SCAN": {"moments_and_shares": "within VASP's atomic spheres", "nearest_atoms_of_the_replaced_atom_Å": {"Si": [1.88, 1.88, 1.88, 1.89]}, "by_charge": {"+3": {"is_settled": false, "nearest_atoms_Å": {"Si": [2.32, 2.32, 2.32, 2.33]}, "guest_off_its_site_Å": 0.01, "largest_move_of_a_host_atom_Å": 0.45, "the_cell's_moment_μB": 0, "highest_filled_orbital": {"eV": -0.31, "percent_on_the_guest": 1}, "lowest_empty_orbital": {"eV": 2.19, "percent_on_the_guest": 6}}, "+2": {"is_settled": false, "nearest_atoms_Å": {"Si": [2.32, 2.32, 2.33, 2.49]}, "guest_off_its_site_Å": 0.05, "largest_move_of_a_host_atom_Å": 0.65, "percent_of_the_trapped_carrier_on_the_guest": 4}, "0": {"is_settled": false, "nearest_atoms_Å": {"Si": [2.35, 2.41, 2.44, 2.52]}, "guest_off_its_site_Å": 0.03, "largest_move_of_a_host_atom_Å": 0.63, "the_cell's_moment_μB": 1, "moment_on_the_guest_μB": 0.01, "highest_filled_orbital": {"eV": 1.94, "percent_on_the_guest": 4}, "lowest_empty_orbital": {"eV": 2.73, "percent_on_the_guest": 4}}, "-1": {"is_settled": false, "nearest_atoms_Å": {"Si": [2.32, 2.38, 2.43, 2.66]}, "guest_off_its_site_Å": 0.03, "largest_move_of_a_host_atom_Å": 0.77, "the_cell's_moment_μB": 0, "highest_filled_orbital": {"eV": 1.99, "percent_on_the_guest": 5}, "lowest_empty_orbital": {"eV": 2.87, "percent_on_the_guest": 6}}}}, "HSE06": {"moments_and_shares": "Hirshfeld's and Voronoi's, in our DFT code", "nearest_atoms_of_the_replaced_atom_Å": {"Si": [1.88, 1.88, 1.88, 1.89]}, "by_charge": {"+3": {"is_settled": false, "nearest_atoms_Å": {"Si": [2.33, 2.33, 2.33, 2.34]}, "guest_off_its_site_Å": 0.01, "largest_move_of_a_host_atom_Å": 0.46, "the_cell's_moment_μB": 0, "highest_filled_orbital": {"eV": -0.32, "percent_on_the_guest": 0}, "lowest_empty_orbital": {"eV": 2.72, "percent_on_the_guest": 3}}, "+2": {"is_settled": false, "nearest_atoms_Å": {"Si": [2.32, 2.32, 2.33, 2.48]}, "guest_off_its_site_Å": 0.05, "largest_move_of_a_host_atom_Å": 0.64, "the_cell's_moment_μB": 1, "moment_on_the_guest_μB": 0.02, "highest_filled_orbital": {"eV": 1.89, "percent_on_the_guest": 2}, "lowest_empty_orbital": {"eV": 2.83, "percent_on_the_guest": 2}}, "0": {"is_settled": false, "nearest_atoms_Å": {"Si": [2.31, 2.4, 2.46, 2.51]}, "guest_off_its_site_Å": 0.04, "largest_move_of_a_host_atom_Å": 0.62, "the_cell's_moment_μB": 1, "moment_on_the_guest_μB": 0.02, "highest_filled_orbital": {"eV": 2.29, "percent_on_the_guest": 2}, "lowest_empty_orbital": {"eV": 3.3, "percent_on_the_guest": 2}}, "-1": {"is_settled": false, "nearest_atoms_Å": {"Si": [2.28, 2.28, 2.58, 2.62]}, "guest_off_its_site_Å": 0.07, "largest_move_of_a_host_atom_Å": 0.76, "the_cell's_moment_μB": 0, "highest_filled_orbital": {"eV": 2.07, "percent_on_the_guest": 1}, "lowest_empty_orbital": {"eV": 3.48, "percent_on_the_guest": 3}}}}, "DD-RSH-CAM": {"moments_and_shares": "Hirshfeld's and Voronoi's, in our DFT code", "nearest_atoms_of_the_replaced_atom_Å": {"Si": [1.88, 1.88, 1.88, 1.89]}, "by_charge": {"+3": {"is_settled": false, "nearest_atoms_Å": {"Si": [2.33, 2.33, 2.33, 2.34]}, "guest_off_its_site_Å": 0.01, "largest_move_of_a_host_atom_Å": 0.46, "the_cell's_moment_μB": 0, "highest_filled_orbital": {"eV": -0.32, "percent_on_the_guest": 0}, "lowest_empty_orbital": {"eV": 2.95, "percent_on_the_guest": 2}}, "+2": {"is_settled": false, "nearest_atoms_Å": {"Si": [2.32, 2.32, 2.33, 2.47]}, "guest_off_its_site_Å": 0.05, "largest_move_of_a_host_atom_Å": 0.63, "the_cell's_moment_μB": 1, "moment_on_the_guest_μB": 0.02, "highest_filled_orbital": {"eV": 1.9, "percent_on_the_guest": 2}, "lowest_empty_orbital": {"eV": 3.06, "percent_on_the_guest": 2}}, "0": {"is_settled": false, "nearest_atoms_Å": {"Si": [2.33, 2.38, 2.45, 2.51]}, "guest_off_its_site_Å": 0.04, "largest_move_of_a_host_atom_Å": 0.61, "the_cell's_moment_μB": 1, "moment_on_the_guest_μB": 0.02, "highest_filled_orbital": {"eV": 2.26, "percent_on_the_guest": 2}, "lowest_empty_orbital": {"eV": 3.52, "percent_on_the_guest": 2}}, "-1": {"is_settled": false, "nearest_atoms_Å": {"Si": [2.29, 2.29, 2.57, 2.63]}, "guest_off_its_site_Å": 0.06, "largest_move_of_a_host_atom_Å": 0.76, "the_cell's_moment_μB": 0, "highest_filled_orbital": {"eV": 2.06, "percent_on_the_guest": 1}, "lowest_empty_orbital": {"eV": 3.71, "percent_on_the_guest": 3}}}}}, "structure": {"host": {"relaxed_in": "r²SCAN", "relaxed_by": "our DFT code", "cell": {"a": 3.078, "c": 10.077}, "sites": [["Si", "2a", 0, 0, 0], ["Si", "2b", "1/3", "2/3", 0.2501], ["C", "2a", 0, 0, 0.1874], ["C", "2b", "1/3", "2/3", 0.4381]], "starting_structure": "a calculated one from the Alexandria database"}, "defect_in_r²SCAN": {"supercell_vectors_Å": [[0.0, 0.0, 10.077], [9.233, 5.331, 0.0], [0.0, 10.662, 0.0]], "the_16_nearest_atoms_from_the_guest_by_charge_Å": {"+3, not settled": [["Si", 0.0, -2.18, 0.78], ["Si", -1.89, 1.09, 0.78], ["Si", 1.89, 1.09, 0.78], ["Si", 0.0, 0.0, -2.33], ["C", 1.56, -2.7, 0.01], ["C", 3.12, 0.0, 0.01], ["C", -3.12, 0.0, 0.01], ["C", -1.56, 2.7, 0.01], ["C", -1.56, -2.7, 0.01], ["C", 1.56, 2.7, 0.01], ["C", 0.0, -1.8, 2.56], ["C", 1.56, 0.9, 2.56], ["C", -1.56, 0.9, 2.56], ["C", 0.0, -1.8, -2.56], ["C", 1.56, 0.9, -2.56], ["C", -1.56, 0.9, -2.56]], "+2, not settled": [["Si", 0.0, 0.04, -2.32], ["Si", 1.89, 1.13, 0.75], ["Si", -1.88, 1.14, 0.75], ["Si", 0.01, -2.34, 0.83], ["C", -1.58, -2.65, -0.04], ["C", 0.0, -1.73, 2.56], ["C", 1.59, -2.65, -0.04], ["C", -3.12, 0.05, -0.02], ["C", -1.56, 0.95, 2.53], ["C", 1.57, 0.95, 2.53], ["C", 3.12, 0.05, -0.02], ["C", 0.0, -1.76, -2.59], ["C", 1.57, 2.75, -0.02], ["C", -1.56, 2.75, -0.02], ["C", -1.56, 0.95, -2.58], ["C", 1.56, 0.95, -2.58]], "0, not settled": [["Si", 1.92, 1.1, 0.78], ["Si", 0.04, -2.27, 0.81], ["Si", -1.98, 1.18, 0.82], ["Si", 0.03, 0.01, -2.52], ["C", -3.1, -0.01, 0.0], ["C", -1.55, -2.69, 0.0], ["C", -1.52, 0.9, 2.57], ["C", 0.03, -1.79, 2.57], ["C", -1.52, 2.74, -0.01], ["C", -1.56, 0.93, -2.55], ["C", 0.03, -1.83, -2.55], ["C", 1.61, -2.7, -0.01], ["C", 1.59, 0.91, 2.56], ["C", 1.59, 2.72, 0.0], ["C", 3.16, 0.0, 0.0], ["C", 1.62, 0.93, -2.55]], "-1, not settled": [["Si", 1.9, 1.09, 0.77], ["Si", 0.04, -2.25, 0.8], ["Si", -1.97, 1.17, 0.82], ["Si", 0.03, 0.01, -2.66], ["C", -3.1, -0.01, -0.01], ["C", -1.55, -2.69, 0.0], ["C", -1.52, 0.9, 2.57], ["C", 0.03, -1.79, 2.56], ["C", -1.57, 0.94, -2.53], ["C", 0.03, -1.84, -2.53], ["C", -1.51, 2.74, -0.01], ["C", 1.59, 0.91, 2.55], ["C", 1.62, -2.69, 0.0], ["C", 1.59, 2.72, 0.01], ["C", 1.63, 0.94, -2.53], ["C", 3.16, 0.0, 0.01]]}}}, "notes": {"on all the methods": ["Charges from +3 to −1 were calculated, in a supercell of 96 atoms whose images lie 10.1 Å apart. There, at one mean-value k-point, away from Γ, VASP relaxed 79 defect structures with PBEsol, and then, with r²SCAN, the best at each charge that the defect held. A relaxation stops, often at its first step in the second functional, once it is predicted to gain under 4 meV more in the first or 8 meV in the second (16 after its first step), and that gain is counted. One that runs out of steps may have up to 50 meV left. The size correction (after Kumagai and Oba) uses a static permittivity of 9.8 to 10.4 by axis. Of the structures in PBEsol, 44 began from random distortions on the reported site, at charges of +3, +2, +1, 0 and −1. Where PBEsol left other forms near the best there, the lowest few were relaxed in r²SCAN too. That stage found no clearly lower state that is counted. Each of two sites of C had its own search through the charges. The numbers here are for the site C2, on which the defect costs least in r²SCAN, to within 0.05 eV, at a charge of 0.", "The levels on the other site are only for information, and are from r²SCAN's energies in the first supercell, counted from HSE06's valence-band top. On C1 it costs 0.04 eV more in mid-gap, and has (+3/+2) at 1.53 eV; (+2/+1) unsettled at 2.35 eV; (+1/0) shallow, about 0.048 eV from the conduction-band bottom by a hydrogen-like model.", "Only the nearest neighbours are listed, so longer bonds may be left out.", "An element's sites are numbered in the order in which the structure lists them.", "Every value leaves out spin–orbit coupling, which in r²SCAN hardly changes the host's gap.", "The host was relaxed with its symmetry kept. On a coarser k-mesh that both codes took, VASP's gap with the supercell's PAW files differs from our DFT code's in HSE06 by +0.004 eV (+0.1%), and in DD-RSH-CAM by +0.027 eV (+0.8%).", "DD-RSH-CAM's share of exact exchange comes from the electronic permittivity in r²SCAN, and wasn't made self-consistent. Fitted to the screening in the random-phase approximation on r²SCAN's bands, its inverse range is 1.45 Å⁻¹.", "The search can still miss a lower structure. In 91 settled defects of a random sample, twelve further random starting structures at each charge that they held lowered the least energy at some Fermi level by over 0.1 eV in 11, in r²SCAN's first supercell. The median of those falls was 0.4 eV (17% of the gap), and the largest 1.9 eV. Counting unstable charges too, 27 of 424 states fell by over 0.1 eV. This record's values include no such further random structures.", "To scale any error here, 0.1 eV is 3.2% of this crystal's gap in HSE06. The tests and other runs of ours that the methods' notes cite mostly used earlier builds of the programs."], "on r²SCAN": ["Aligned by the mean electrostatic potential, HSE06's valence-band top lies 0.48 eV below r²SCAN's, and its conduction-band bottom 0.05 eV above r²SCAN's, whose gap is 2.61 eV with the supercell's settings. Unless it is said below, a deep level stays put while those edges move, so its depth changes by that edge's shift.", "With r²SCAN, VASP also relaxed the states that are stable or nearly so in a larger supercell, of 184 atoms whose images lie 13.0 Å apart, and corrected them likewise. That changed their energies by −0.11 eV at +3, −0.03 eV at +2, +0.04 eV at +2 with the electron trapped, +0.29 eV at +1, +0.04 eV at 0 and +0.04 eV at −1. The results include those changes, while the structures are the first cell's. Any other charge takes the change of the nearest one that was repeated without a trapped carrier. Counting from the valence-band top, the first cell alone gave (+3/+2) at 1.48 eV; (+2/+1) unsettled at 2.29 eV; (+1/0) at 2.57 eV; (0/−1) at 2.96 eV. Not all of that is settled. A still larger cell might move (+3/+2) by up to as much again, either way.", "The charges' crossing (+3/0) lies 2.16 eV above the valence-band top.", "At a charge of +3, it has 4 Si at 2.32 Å, where C had 4 Si at 1.89 Å. At a charge of 0, with one unpaired electron and 39% of the atoms' spin on one Si, it has 4 Si at 2.35 to 2.52 Å, where C had 4 Si at 1.89 Å. At a charge of −1, it has 4 Si at 2.32 to 2.66 Å, where C had 4 Si at 1.89 Å, and one Si atom has moved 0.8 Å away from the defect's site. At a charge of +2 the defect has the localised electron. 29% of its orbital is on one Si. The Si's 3 bonds to C, of 1.82 Å, lengthen by 0.02 Å, and its bond to Br, of 2.32 Å, lengthens by 0.17 Å. The Si moves 0.22 Å relative to those neighbours.", "The following capture's numbers are only for information, and aren't settled, since the energy of one of its two charges isn't. At a charge of +2 the defect can capture a hole from the valence-band top, which frees 1.62 eV. The atoms then move, by 1.3 amu^½ Å in mass-weighted distance, and give 0.66 eV to phonons, so the emission peaks at 0.96 eV. That relaxation includes its change of +0.12 eV from the first supercell to the larger one in r²SCAN, since that cell changed the two charges' energies unequally. Of the first supercell's 0.54 eV, 0.07 eV is the correction for the cell's size, mostly for the ions' polarisation beyond it. The motion and its forces are only those within the cell. By the forces that set off that motion, the phonons' mean energy is 70 meV, and so the Huang–Rhys factor is 9.4. That makes the band 0.51 eV wide at half its height in the cold, and 0.54 eV at 300 K. The two states' parabolas cross 0.35 eV up, which is the classical barrier to capture without light. Any error in HSE06's gap passes into these energies.", "At a charge of +2 the electron is loosely trapped. In our tests such ones came out up to 1.1 eV deeper than in HSE06, so that charge's energy and levels aren't settled. The closed shell at a charge of +1 came out unstable beside a stable open one, from whose structure it may not have been started. So a lower form or spin of it may have been missed, and its energy and levels aren't settled. Whether a charge more negative than +2 is stable isn't known, since that turns on an energy that this method can't give.", "These numbers aren't settled, and are only for information. The charges that came out stable are +3, +2, 0 and −1. With the Fermi level at the valence-band top, the formation energy came out at 3.89 eV at a charge of +2, 6.44 eV at +1, 8.75 eV at 0 and 11.71 eV at −1. A localised carrier's energy is from an orbital of the distorted cell without it, and moves with its band edge from r²SCAN to HSE06. Counted from the valence-band top, the runs put the level (+3/+2) at 1.62 eV, the level (+2/0) at 2.43 eV and the level (0/−1) at 2.96 eV.", "Br₂ is taken as no richer than at 1000 K and 1 bar, and all else is at 0 K.", "The supercell's shape and volume were held, and the strain around this Br reaches its images, so the formation energies may be too high or too low.", "The size correction reaches 2.1 eV in the first supercell, so the energy at a charge of +3 is less sure. HSE06 often makes so wide a gap too narrow, by a few tenths of an eV or, in the widest, by over 2 eV, so levels may lie further from one edge or both than is given, and one just inside the true gap may be missed. The edges' error also passes into the formation energies of charged states, and of those with a shallow or localised carrier.", "The chemical potentials rest on energies at 0 K in r²SCAN, by our DFT code, of the elements, the host and any competing phases, each relaxed within its symmetry and searched for lower magnetic states in small cells. Those phases were picked from lists of known and predicted crystals by earlier calculations and learned potentials' estimates, so one may have been missed. Unmeasured cells that seem to be only the host with a little of the guest weren't counted.", "The potentials depend on a compound that is made of molecules, and is counted as a solid at 0 K. If it's a gas in a real growth, the defect's cost could differ by an eV or more."], "on HSE06": ["Our DFT code then relaxed the perfect cell and eight of the defect's structures in HSE06, on the same lattice. The perfect cell's atoms hardly moved. The valence-band top and the gap of 3.14 eV are HSE06's by our DFT code for the crystal's own cell, whose atoms were relaxed likewise, but on a k-mesh and with its symmetry kept. That hardly changed the gap.", "The study in r²SCAN has these doubts. At a charge of +2 the electron is loosely trapped. In our tests such ones came out up to 1.1 eV deeper than in HSE06, so that charge's energy and levels aren't settled. The closed shell at a charge of +1 came out unstable beside a stable open one, from whose structure it may not have been started. So a lower form or spin of it may have been missed, and its energy and levels aren't settled. Whether a charge more negative than +2 is stable isn't known, since that turns on an energy that this method can't give. The hybrid started only from its structures and what those became in the other hybrid, so a level beside a charge of +1 isn't settled here either.", "At each structure's end our DFT code searched for a lower electronic state, with the net spin free. The atoms were held in that search, so it can miss a state that is lower only once they have moved. For the states that count it found none more than 0.03 eV lower.", "At a charge of −1 the defect was also relaxed from the structure and spin that it has in DD-RSH-CAM, which gave no clearly lower state that it holds tightly.", "With r²SCAN, VASP also relaxed the states that are stable or nearly so in a larger supercell, of 184 atoms whose images lie 13.0 Å apart, and corrected them likewise. That changed their energies by −0.11 eV at +3, +0.04 eV at +2, +0.29 eV at +1, +0.04 eV at 0 and +0.04 eV at −1. HSE06 wasn't run in that cell, and its energies at those charges are given the same changes. A still larger cell might move a level by up to as much again, either way. Any other charge takes the change of the nearest one that was repeated without a trapped carrier. Where its own electron is spread and not trapped, that state takes the change of the one without it.", "As the Fermi level rises through the gap, the defect's charge seems to go from +3 to +2, then 0, then −1. (+3/+2) lies 1.79 eV above the valence-band top and 1.35 eV below the conduction-band bottom. (+2/0) isn't settled, and came out 2.32 eV above the valence-band top and 0.82 eV below the conduction-band bottom. It takes more than one electron at once, but there the charge +1 lies 0.04 eV higher, so near that a negative U isn't shown. (0/−1) lies 2.75 eV above the valence-band top and 0.38 eV below the conduction-band bottom.", "Counting from the valence-band top, the study from r²SCAN's energies, in the same gap, has (+3/+2) at 1.62 eV; (+2/0) unsettled at 2.43 eV; (0/−1) at 2.96 eV. That study's energy at a charge of +2 isn't plain r²SCAN's, whose self-interaction tends to spread a carrier. The trapped electron's energy is taken from its orbital, as calculated in the same structure without that carrier. Not all of that study's levels are settled.", "At a charge of +3, it has 4 Si at 2.33 Å, where C had 4 Si at 1.89 Å. At a charge of +2, with one unpaired electron, it has 4 Si at 2.32 to 2.48 Å, where C had 4 Si at 1.89 Å. At a charge of 0, with one unpaired electron and 32% of the atoms' spin on three Si, it has 4 Si at 2.31 to 2.51 Å, where C had 4 Si at 1.89 Å. At a charge of −1, it has 4 Si at 2.28 to 2.62 Å, where C had 4 Si at 1.89 Å, and 2 Si atoms have moved 0.7 to 0.8 Å away from the defect's site.", "The defect's own relaxation in HSE06 gained 0.01 eV at +3, 0.00 eV at +2, 0.01 eV at +1, 0.03 eV at 0 and 0.13 eV at −1. With self-interaction taken out, the study in r²SCAN traps an electron 1.52 eV from the conduction-band bottom, at a charge of +2. Methods can differ by half an eV or more on such a carrier, even on one structure.", "At a charge of +2 the defect can capture a hole from the valence-band top, which frees 1.79 eV. The atoms then move, by 1.2 amu^½ Å in mass-weighted distance, and give 0.56 eV to phonons, so the emission peaks at 1.23 eV. That relaxation includes its change of +0.12 eV from the first supercell to the larger one in r²SCAN, since that cell changed the two charges' energies unequally. Of the first supercell's 0.44 eV, 0.05 eV is the correction for the cell's size, mostly for the ions' polarisation beyond it. The motion and its forces are only those within the cell. By the forces that set off that motion, the phonons' mean energy is 73 meV, and so the Huang–Rhys factor is 7.7. That makes the band 0.48 eV wide at half its height in the cold, and 0.51 eV at 300 K. The two states' parabolas cross 0.67 eV up, which is the classical barrier to capture without light. Any error in HSE06's gap passes into these energies. Stiff modes rule the phonons' mean energy, so the Huang–Rhys factor is a lower bound. This hybrid's light, as it's calculated here, wasn't checked against measurement.", "HSE06 often makes so wide a gap too narrow, by a few tenths of an eV or, in the widest, by over 2 eV, so levels may lie further from one edge or both than is given, and one just inside the true gap may be missed."], "on DD-RSH-CAM": ["Our DFT code then relaxed the perfect cell and eight of the defect's structures in DD-RSH-CAM, on the same lattice. The perfect cell's atoms hardly moved. The valence-band top and the gap of 3.34 eV are DD-RSH-CAM's by our DFT code for the crystal's own cell, whose atoms were relaxed likewise, but on a k-mesh and with its symmetry kept. That hardly changed the gap. DD-RSH-CAM's share of exact exchange falls from 100% at short range to 15% at long range, which is the inverse of the crystal's electronic permittivity, and is half way between at 0.3 Å.", "The study in r²SCAN has these doubts. At a charge of +2 the electron is loosely trapped. In our tests such ones came out up to 1.1 eV deeper than in HSE06, so that charge's energy and levels aren't settled. The closed shell at a charge of +1 came out unstable beside a stable open one, from whose structure it may not have been started. So a lower form or spin of it may have been missed, and its energy and levels aren't settled. Whether a charge more negative than +2 is stable isn't known, since that turns on an energy that this method can't give. The hybrid started only from its structures and what those became in the other hybrid, so a level beside a charge of +1 isn't settled here either.", "At each structure's end our DFT code searched for a lower electronic state, with the net spin free. The atoms were held in that search, so it can miss a state that is lower only once they have moved. For the states that count it found none more than 0.03 eV lower.", "At a charge of −1 the defect was also relaxed from the structure and spin that it has in HSE06, which gave the state that counts, whose gain on relaxing is from there.", "With r²SCAN, VASP also relaxed the states that are stable or nearly so in a larger supercell, of 184 atoms whose images lie 13.0 Å apart, and corrected them likewise. That changed their energies by −0.11 eV at +3, +0.04 eV at +2, +0.29 eV at +1, +0.04 eV at 0 and +0.04 eV at −1. DD-RSH-CAM wasn't run in that cell, and its energies at those charges are given the same changes. A still larger cell might move a level by up to as much again, either way. Any other charge takes the change of the nearest one that was repeated without a trapped carrier. Where its own electron is spread and not trapped, that state takes the change of the one without it.", "As the Fermi level rises through the gap, the defect's charge seems to go from +3 to +2, then 0, then −1. (+3/+2) lies 1.90 eV above the valence-band top and 1.44 eV below the conduction-band bottom. (+2/0) isn't settled, and came out 2.42 eV above the valence-band top and 0.92 eV below the conduction-band bottom. It takes more than one electron at once, but there the charge +1 lies 0.01 eV higher, so near that a negative U isn't shown. (0/−1) lies 2.90 eV above the valence-band top and 0.43 eV below the conduction-band bottom.", "Counting from the valence-band top, the study from r²SCAN's energies, in HSE06's gap of 3.1 eV, has (+3/+2) at 1.62 eV; (+2/0) unsettled at 2.43 eV; (0/−1) at 2.96 eV. That puts (+3/+2) 1.52 eV and (0/−1) 0.18 eV below HSE06's conduction-band bottom. That study's energy at a charge of +2 isn't plain r²SCAN's, whose self-interaction tends to spread a carrier. The trapped electron's energy is taken from its orbital, as calculated in the same structure without that carrier. Not all of that study's levels are settled.", "At a charge of +3, it has 4 Si at 2.33 Å, where C had 4 Si at 1.89 Å. At a charge of +2, with one unpaired electron, it has 4 Si at 2.32 to 2.47 Å, where C had 4 Si at 1.89 Å. At a charge of 0, with one unpaired electron, it has 4 Si at 2.33 to 2.51 Å, where C had 4 Si at 1.89 Å. At a charge of −1, it has 4 Si at 2.29 to 2.63 Å, where C had 4 Si at 1.89 Å, and 2 Si atoms have moved 0.7 to 0.8 Å away from the defect's site.", "The defect's own relaxation in DD-RSH-CAM gained 0.01 eV at +3, 0.01 eV at +2, 0.01 eV at +1, 0.03 eV at 0 and 0.01 eV at −1. With self-interaction taken out, the study in r²SCAN traps an electron 1.52 eV from the conduction-band bottom, at a charge of +2. Methods can differ by half an eV or more on such a carrier, even on one structure.", "At a charge of +2 the defect can capture a hole from the valence-band top, which frees 1.90 eV. The atoms then move, by 1.2 amu^½ Å in mass-weighted distance, and give 0.53 eV to phonons, so the emission peaks at 1.37 eV. That relaxation includes its change of +0.12 eV from the first supercell to the larger one in r²SCAN, since that cell changed the two charges' energies unequally. Of the first supercell's 0.41 eV, 0.05 eV is the correction for the cell's size, mostly for the ions' polarisation beyond it. The motion and its forces are only those within the cell. By the forces that set off that motion, the phonons' mean energy is 73 meV, and so the Huang–Rhys factor is 7.2. That makes the band 0.46 eV wide at half its height in the cold, and 0.49 eV at 300 K. The two states' parabolas cross 0.89 eV up, which is the classical barrier to capture without light. Any error in DD-RSH-CAM's gap passes into these energies. Stiff modes rule the phonons' mean energy, so the Huang–Rhys factor is a lower bound. This hybrid's light, as it's calculated here, wasn't checked against measurement."]}, "run_times": ["HSE06 single point, with a search for lower states, in our DFT code (96 atoms): 147 s on 8 vCPUs (AMD EPYC).", "HSE06 relaxation, with a search for lower states, in our DFT code, 8 runs (96 atoms): 65 to 1,114 s each on 8 vCPUs (AMD EPYC, Intel Xeon).", "HSE06 band edges of the host in our DFT code, 2 runs (8 atoms): 6 to 9 s each on 16 vCPUs (AMD EPYC).", "HSE06 relaxation of the host's own cell in our DFT code (8 atoms): 11 s on 8 vCPUs (AMD EPYC).", "DD-RSH-CAM single point, with a search for lower states, in our DFT code (96 atoms): 237 s on 8 vCPUs (AMD EPYC).", "DD-RSH-CAM relaxation, with a search for lower states, in our DFT code, 8 runs (96 atoms): 75 to 1,772 s each on 8 vCPUs (AMD EPYC, Intel Xeon).", "DD-RSH-CAM band edges of the host in our DFT code, 2 runs (8 atoms): 7 to 9 s each on 16 vCPUs (AMD EPYC).", "DD-RSH-CAM relaxation of the host's own cell in our DFT code (8 atoms): 19 s on 8 vCPUs (AMD EPYC).", "HSE06 relaxation, with a search for lower states, in our DFT code (96 atoms): 25 s on one H200.", "HSE06 single point, with a search for lower states, in our DFT code (96 atoms): 16 s on one H200.", "DD-RSH-CAM relaxation, with a search for lower states, in our DFT code (96 atoms): 20 s on one H200.", "DD-RSH-CAM single point, with a search for lower states, in our DFT code (96 atoms): 12 s on one H200.", "HSE06 single point of a reference in our DFT code, 2 runs (4 atoms): 16 to 22 s each on 8 vCPUs (AMD EPYC, Intel Xeon).", "r²SCAN single point, with a search for lower states, in our DFT code, 5 runs (96 atoms): 26 to 149 s each on 8 vCPUs (AMD EPYC, Intel Xeon).", "r²SCAN single point of a reference in our DFT code, 2 runs (4 atoms): 4 to 5 s each on 8 vCPUs (AMD EPYC, Intel Xeon).", "G₀W₀ of the host in our DFT code (8 atoms): 7 s on 16 vCPUs (AMD EPYC).", "G₀W₀ of a doped supercell in our DFT code (96 atoms): 129 s on 16 vCPUs (AMD EPYC)."]}